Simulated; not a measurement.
{"formula": "Zn4SeS3", "space_group": "P-43m", "property": "a dopant's or impurity's charge states, levels and formation energy", "of": {"defect": "Be on Zn's site"}, "series": ["Guests on Zn's site in Zn4SeS3 (P-43m)", "Be on Zn's site in different crystals"], "results": {"r²SCAN": {"method": {"name": "r²SCAN supercell at one k-point, searched from several starting structures in PBEsol, corrected for its size, and set against HSE06's band edges, with the energies of the states that are stable or nearly so from a larger supercell of 96 atoms", "program": "VASP 6.6.1 for the supercells and the alignment of the band edges, and our DFT code for the host's permittivities, gap in HSE06 and competing phases, with our own scripts for the search, the relaxations and the size correction", "known_error": "As it's run here, against 16 measured levels of s and p elements on a site (12 in Si or Ge), this method was 0.09 eV off on average, or 7% of the gap (34% at worst), where guessing mid-gap is 31% off. That passed our mark. It gave no value for 2 more. The tests of the method as it's run here weren't blind: the calculation, and our rules for which values count, were refined after results on those cases had been seen, though nothing was fitted to them. Formation energies were checked only for 8 interstitial 3d metals in Si, and were 0.43 eV (16%) from measured ones on average, and mostly too low.", "formation_energies": "They are VASP's, all raised by 0.01 eV, which is our DFT code's difference from it on single points at a charge of 0, each with its own elements. That is because VASP's PAW files here are lighter."}, "values": {"host_band_gap_in_HSE06_eV": 3.03, "stable_charges": [0], "transition_levels": [], "formation_energy_with_fermi_level_at_valence_band_top_eV": {"0": 0.27}, "formation_energy_with_fermi_level_in_mid_gap_eV": 0.27, "growth_for_these_energies": {"favours_the_defect": "most", "chemical_potentials_from_elements_at_0_K_eV": {"Be": -0.47, "Zn": 0.0}, "in_equilibrium_with": ["the phases into which the crystal would decompose, in its place", "solid ZnS from the Materials Project", "solid BeS from the Materials Project"]}}, "bader_charges": {"method": "Bader's partition of r²SCAN's density in our DFT code, on VASP's structures and spins, in units of e. They are usually much smaller than formal charges.", "by_the_cell's_charge": {"0": {"guest": 1.67, "atom_that_it_replaces": 0.93, "nearest_neighbours": [{"element": "Se", "count": 1, "mean_charge": -1.03, "in_the_perfect_crystal": -0.84}, {"element": "S", "count": 3, "mean_charge": -1.15, "in_the_perfect_crystal": -0.97}]}}}, "second_code": {"method": "Our DFT code repeated the stable states in r²SCAN as single points on VASP's structures and spins, with its own PAW files and its own energies of the elements. It then searched each for a lower electronic state, with the spin free and the atoms held. The structures, the band edges, any change in a larger supercell and any hydrogen-like estimate are taken from the first calculation, so those aren't checked.", "formation_energy_from_the_elements_in_mid_gap": {"VASP_eV": -0.22, "dft_eV": -0.2, "difference_as_percent": 5.6}, "search_by_charge": {"0": "It found no state more than 0.05 eV lower."}}}, "HSE06": {"method": {"name": "HSE06 supercell at one k-point, with the atoms relaxed from where r²SCAN left them after a search in PBEsol, and corrected for its size, with r²SCAN's changes of energy in a larger supercell of 96 atoms", "program": "Our DFT code, after the semilocal runs in VASP 6.6.1, with our own scripts for the search, the relaxations and the size correction", "known_error": "As it's run here, against 18 measured levels of s and p elements on a site (13 in Si or Ge), this method was 0.08 eV off on average, or 9% of the gap (36% at worst), and mostly too high, where guessing mid-gap is 32% off. That passed our mark. The tests of the method as it's run here weren't blind: the calculation, and our rules for which values count, were refined after results on those cases had been seen, though nothing was fitted to them."}, "values": {"host_band_gap_eV": 3.03, "stable_charges": [0], "transition_levels": []}}, "DD-RSH-CAM": {"method": {"name": "DD-RSH-CAM supercell at one k-point, with the atoms relaxed from where r²SCAN left them after a search in PBEsol, and corrected for its size, with r²SCAN's changes of energy in a larger supercell of 96 atoms", "program": "Our DFT code, after the semilocal runs in VASP 6.6.1, with our own scripts for the search, the relaxations and the size correction", "known_error": "As it's run here, against 16 measured levels of s and p elements on a site (13 in Si or Ge), this method was 0.10 eV off on average, or 10% of the gap (42% at worst), and mostly too high, where guessing mid-gap is 31% off. That passed our mark. It gave no value for 2 more. The tests of the method as it's run here weren't blind: the calculation, and our rules for which values count, were refined after results on those cases had been seen, though nothing was fitted to them."}, "values": {"host_band_gap_eV": 3.71, "stable_charges": [0], "transition_levels": []}}}, "formation_energy_from_the_elements_in_mid_gap": {"about": "The guest comes from its element at 0 K, and any atom that it replaces returns to its own, so no compound limits their chemical potentials. The Fermi level is in the middle of HSE06's gap, and each method has its own lowest charge there. The elements have r²SCAN's structures and magnetic orders in each method, but for weak moments and moves worth under 0.05 eV, and any change that r²SCAN found in a larger supercell is added in each. Unless it's noted otherwise, the r²SCAN and rev-vdW-DF2 values are VASP's, shifted by our DFT code's difference from it on single points in r²SCAN. The HSE06 value comes from the same code and supercells as its levels, with no dispersion forces. The rev-vdW-DF2 value comes from single points in VASP on r²SCAN's structures and spins, at each charge within 0.5 eV of the lowest in r²SCAN. HSE06's and rev-vdW-DF2's formation energies haven't been checked against measurements.", "r²SCAN": {"program": "VASP, shifted towards our DFT code", "charge": 0, "energy_eV": -0.2}, "HSE06": {"program": "our DFT code", "charge": 0, "energy_eV": -0.23, "by_charge_with_fermi_level_at_valence_band_top_eV": {"0": -0.23}}, "rev-vdW-DF2": {"program": "VASP, shifted towards our DFT code", "charge": 0, "energy_eV": -0.42}, "agreement": {"on_the_sign": "they agree", "spread_eV": 0.22, "spread_as_percent_of_the_mean_size": 78}}, "explaining_quantities": {"about": "These are for the first supercell, and the charges that came out stable, except those whose energy is only an estimate. Each functional relaxes from the last one's structure, and stops once it's predicted to gain under 8 meV more (16 in r²SCAN, after its first step), so distances may be a few hundredths of an Å off its own minimum, or still the last one's. One k-point can split bonds that should be equal, by as much as 6% for a soft centre in a narrow gap, and so a splitting of that size doesn't show a real distortion. A guest's move off its site may be false too. Orbitals are Kohn–Sham ones at the supercell's one k-point, which misses the band edges, and count from that functional's own valence-band top with no correction for the cell's charge, so they aren't transition levels. The nearest atoms needn't all be bonded.", "host_band_edges_on_r²SCAN's_structure_with_the_mean_potentials_aligned": {"r²SCAN": {"valence_band_top_eV": 0.0, "conduction_band_bottom_eV": 2.4}, "HSE06": {"valence_band_top_eV": -0.42, "conduction_band_bottom_eV": 2.62}}, "host_static_permittivity_in_r²SCAN_principal_values": [8.8, 8.8, 8.8], "r²SCAN": {"moments_and_shares": "within VASP's atomic spheres", "nearest_atoms_of_the_replaced_atom_Å": {"S": [2.34, 2.34, 2.34], "Se": [2.42]}, "by_charge": {"0": {"no_atom_moved_in_this_functional": true, "nearest_atoms_Å": {"S": [2.17, 2.17, 2.17], "Se": [2.26]}, "guest_off_its_site_Å": 0.0, "largest_move_of_a_host_atom_Å": 0.18, "the_cell's_moment_μB": 0, "highest_filled_orbital": {"eV": -0.5, "percent_on_the_guest": 0}, "lowest_empty_orbital": {"eV": 3.73, "percent_on_the_guest": 1}}}}, "HSE06": {"moments_and_shares": "Hirshfeld's and Voronoi's, in our DFT code", "nearest_atoms_of_the_replaced_atom_Å": {"S": [2.34, 2.34, 2.34], "Se": [2.42]}, "by_charge": {"0": {"nearest_atoms_Å": {"S": [2.16, 2.16, 2.16], "Se": [2.25]}, "guest_off_its_site_Å": 0.0, "largest_move_of_a_host_atom_Å": 0.19, "the_cell's_moment_μB": 0, "highest_filled_orbital": {"eV": -0.51, "percent_on_the_guest": 0}, "lowest_empty_orbital": {"eV": 4.39, "percent_on_the_guest": 3}}}}, "DD-RSH-CAM": {"moments_and_shares": "Hirshfeld's and Voronoi's, in our DFT code", "nearest_atoms_of_the_replaced_atom_Å": {"S": [2.34, 2.34, 2.34], "Se": [2.42]}, "by_charge": {"0": {"nearest_atoms_Å": {"S": [2.15, 2.15, 2.15], "Se": [2.24]}, "guest_off_its_site_Å": 0.01, "largest_move_of_a_host_atom_Å": 0.2, "the_cell's_moment_μB": 0, "highest_filled_orbital": {"eV": -0.48, "percent_on_the_guest": 0}, "lowest_empty_orbital": {"eV": 5.03, "percent_on_the_guest": 3}}}}}, "structure": {"host": {"relaxed_in": "r²SCAN", "relaxed_by": "our DFT code", "cell": {"a": 5.459}, "sites": [["Zn", "4e", 0.2564, 0.2564, 0.2564], ["Se", "1a", 0, 0, 0], ["S", "3c", 0, 0.5, 0.5]], "starting_structure": "an ordered model of a disordered alloy, made by putting other elements into a structure from the Materials Project or the Crystallography Open Database and relaxing it with the learned potential PET-OMat"}, "defect_in_r²SCAN": {"supercell_vectors_Å": [[-5.459, -5.459, 5.459], [-5.459, 5.459, 5.459], [-5.459, 0.0, -10.918]], "the_16_nearest_atoms_from_the_guest_by_charge_Å": {"0": [["S", 1.23, -1.3, 1.23], ["S", -1.3, 1.22, 1.23], ["S", 1.23, 1.22, -1.3], ["Se", -1.31, -1.31, -1.31], ["Zn", 0.0, 2.62, 2.62], ["Zn", 2.62, 0.0, 2.62], ["Zn", 2.62, 2.62, 0.0], ["Zn", 2.62, -2.76, -0.01], ["Zn", -0.02, -2.76, 2.62], ["Zn", 0.0, 2.62, -2.76], ["Zn", -2.77, 2.62, 0.0], ["Zn", -2.77, -0.01, 2.63], ["Zn", 2.63, 0.0, -2.78], ["Zn", 0.0, -2.76, -2.77], ["Zn", -2.77, -2.76, 0.0], ["Zn", -2.77, -0.01, -2.77]]}}}, "notes": {"on all the methods": ["Charges from +2 to −2 were calculated, in a supercell of 48 atoms whose images lie 9.5 Å apart. There, at one mean-value k-point, away from Γ, VASP relaxed 26 defect structures with PBEsol, and then, with r²SCAN, the best at each charge that the defect held. A relaxation stops, often at its first step in the second functional, once it is predicted to gain under 4 meV more in the first or 8 meV in the second (16 after its first step), and that gain is counted. One that runs out of steps may have up to 50 meV left. The size correction (after Kumagai and Oba) uses a static permittivity of 8.8. Of the structures in PBEsol, 4 began from random distortions, at a charge of 0. Where PBEsol left other forms near the best there, the lowest few were relaxed in r²SCAN too. Last, two in PBEsol began from the best structure of a nearby charge. That stage found no clearly lower state that is counted.", "At a charge of −2 at least one starting structure didn't settle, or moved atoms too far out for this cell, and is left out.", "An electron that might trap itself beside it wasn't sought.", "Only the nearest neighbours are listed, so longer bonds may be left out.", "Every value leaves out spin–orbit coupling, which in r²SCAN narrows the host's gap by 0.05 eV (2%).", "The host was relaxed with its symmetry kept. On a coarser k-mesh that both codes took, VASP's gap with the supercell's PAW files differs from our DFT code's in HSE06 by −0.020 eV (−0.7%), and in DD-RSH-CAM by −0.018 eV (−0.5%).", "DD-RSH-CAM's share of exact exchange comes from the electronic permittivity in r²SCAN, and wasn't made self-consistent. Fitted to the screening in the random-phase approximation on r²SCAN's bands, its inverse range is 1.28 Å⁻¹.", "The search can still miss a lower structure. In 91 settled defects of a random sample, twelve further random starting structures at each charge that they held lowered the least energy at some Fermi level by over 0.1 eV in 11, in r²SCAN's first supercell. The median of those falls was 0.4 eV (17% of the gap), and the largest 1.9 eV. Counting unstable charges too, 27 of 424 states fell by over 0.1 eV. This record's values include no such further random structures.", "To scale any error here, 0.1 eV is 3.3% of this crystal's gap in HSE06. The tests and other runs of ours that the methods' notes cite mostly used earlier builds of the programs."], "on r²SCAN": ["Aligned by the mean electrostatic potential, HSE06's valence-band top lies 0.42 eV below r²SCAN's, and its conduction-band bottom 0.22 eV above r²SCAN's, whose gap is 2.40 eV with the supercell's settings. Unless it is said below, a deep level stays put while those edges move, so its depth changes by that edge's shift.", "With r²SCAN, VASP also relaxed the states that are stable or nearly so in a larger supercell, of 96 atoms whose images lie 13.4 Å apart, and corrected them likewise. That changed their energies by −0.01 eV at 0. The results include those changes, while the structures are the first cell's. Any other charge takes the change of the nearest one that was repeated. Counting from the valence-band top, the first cell alone gave no level in the gap.", "The defect is neutral at every Fermi level, with no level in the gap. No positive state was found to be stable in the gap (though the crossing (+2/0) lies only 0.43 eV inside the valence band).", "At a charge of 0, it has 3 S at 2.17 Å and 1 Se at 2.26 Å, where Zn had 3 S at 2.34 Å and 1 Se at 2.42 Å.", "These energies put the crystal 8 meV per atom above its competing phases of other formulas, which is within the functional's error, so it is taken as level with them, which narrows the chemical potentials' range or fixes them.", "With the Fermi level at the valence-band top, the formation energy is 4.33 eV at a charge of −1 and 7.50 eV at −2. By these runs those charges are never stable, and in a larger cell the defect may not keep them.", "HSE06 often makes so wide a gap too narrow, by a few tenths of an eV or, in the widest, by over 2 eV, so levels may lie further from one edge or both than is given, and one just inside the true gap may be missed. The edges' error also passes into the formation energies of charged states, and of those with a shallow or localised carrier.", "The chemical potentials rest on energies at 0 K in r²SCAN, by our DFT code, of the elements, the host and any competing phases, each relaxed within its symmetry and searched for lower magnetic states in small cells. Those phases were picked from lists of known and predicted crystals by earlier calculations and learned potentials' estimates, so one may have been missed. Unmeasured cells that seem to be only the host with a little of the guest weren't counted.", "The formation energy depends only on the difference between the two chemical potentials, and other pairs may give the same."], "on HSE06": ["Our DFT code then relaxed the perfect cell and four of the defect's structures in HSE06, on the same lattice. The perfect cell's atoms hardly moved. The valence-band top and the gap of 3.03 eV are HSE06's by our DFT code for the crystal's own cell, whose atoms were relaxed likewise, but on a k-mesh and with its symmetry kept. That hardly changed the gap.", "At each structure's end our DFT code searched for a lower electronic state, with the net spin free. The atoms were held in that search, so it can miss a state that is lower only once they have moved. For the states that count it found none more than 0.03 eV lower.", "With r²SCAN, VASP also relaxed the states that are stable or nearly so in a larger supercell, of 96 atoms whose images lie 13.4 Å apart, and corrected them likewise. That changed their energies by −0.01 eV at 0. HSE06 wasn't run in that cell, and its energies at those charges are given the same changes. Any other charge takes the change of the nearest one that was repeated.", "The defect is neutral at every Fermi level, with no level found in the gap. No positive state was found to be stable in the gap (though the crossing (+2/0) lies only 0.37 eV inside the valence band). No negative state was found to be stable in the gap.", "Counting from the valence-band top, the study from r²SCAN's energies, in the same gap, has no level in the gap.", "At a charge of 0, it has 3 S at 2.16 Å and 1 Se at 2.25 Å, where Zn had 3 S at 2.34 Å and 1 Se at 2.42 Å.", "At a charge of +2 it can rearrange, but the best such structure that was found misses being stable by 0.74 eV where it comes nearest: it has 3 S at 2.05 to 2.17 Å and 1 Se at 2.28 Å, where Zn had 3 S at 2.34 Å and 1 Se at 2.42 Å, and lies 0.4 Å off the site, and one S atom has moved 0.9 Å off its site, and one S and one Se have formed a bond of 2.24 Å.", "The defect's own relaxation in HSE06 gained 0.01 eV at +2, 0.01 eV at 0, 0.03 eV at −1 and 0.02 eV at −2.", "HSE06 often makes so wide a gap too narrow, by a few tenths of an eV or, in the widest, by over 2 eV, so levels may lie further from one edge or both than is given, and one just inside the true gap may be missed."], "on DD-RSH-CAM": ["Our DFT code then relaxed the perfect cell and four of the defect's structures in DD-RSH-CAM, on the same lattice. The perfect cell's atoms hardly moved. The valence-band top and the gap of 3.71 eV are DD-RSH-CAM's by our DFT code for the crystal's own cell, whose atoms were relaxed likewise, but on a k-mesh and with its symmetry kept. That widened the gap by 0.01 eV. DD-RSH-CAM's share of exact exchange falls from 100% at short range to 18% at long range, which is the inverse of the crystal's electronic permittivity, and is half way between at 0.4 Å.", "At each structure's end our DFT code searched for a lower electronic state, with the net spin free. The atoms were held in that search, so it can miss a state that is lower only once they have moved. For the states that count it found none more than 0.03 eV lower.", "With r²SCAN, VASP also relaxed the states that are stable or nearly so in a larger supercell, of 96 atoms whose images lie 13.4 Å apart, and corrected them likewise. That changed their energies by −0.01 eV at 0. DD-RSH-CAM wasn't run in that cell, and its energies at those charges are given the same changes. Any other charge takes the change of the nearest one that was repeated.", "The defect is neutral at every Fermi level, with no level found in the gap. No positive state was found to be stable in the gap (though the crossing (+2/0) lies only 0.07 eV inside the valence band). No negative state was found to be stable in the gap.", "Counting from the valence-band top, the study from r²SCAN's energies, in HSE06's gap of 3.0 eV, has no level in the gap.", "At a charge of 0, it has 3 S at 2.15 Å and 1 Se at 2.24 Å, where Zn had 3 S at 2.34 Å and 1 Se at 2.42 Å.", "At a charge of +2 it can rearrange, but the best such structure that was found misses being stable by 0.14 eV where it comes nearest: it has 3 S at 2.03 to 2.16 Å and 1 Se at 2.27 Å, where Zn had 3 S at 2.34 Å and 1 Se at 2.42 Å, and lies 0.4 Å off the site, and one S atom has moved 0.9 Å off its site, and one S and one Se have formed a bond of 2.23 Å.", "The defect's own relaxation in DD-RSH-CAM gained 0.03 eV at +2, 0.02 eV at 0, 0.04 eV at −1 and 0.07 eV at −2."]}, "run_times": ["HSE06 single point, with a search for lower states, in our DFT code (48 atoms): 111 s on 8 vCPUs (AMD EPYC).", "HSE06 relaxation, with a search for lower states, in our DFT code, 5 runs (48 atoms): 55 to 282 s each on 8 vCPUs (AMD EPYC).", "HSE06 band edges of the host in our DFT code (8 atoms): 5 s on 16 vCPUs (AMD EPYC).", "HSE06 relaxation of the host's own cell in our DFT code (8 atoms): 12 s on 8 vCPUs (AMD EPYC).", "HSE06 band edges of the host in our DFT code (8 atoms): 9 s on 8 vCPUs (AMD EPYC).", "DD-RSH-CAM single point, with a search for lower states, in our DFT code (48 atoms): 128 s on 8 vCPUs (AMD EPYC).", "DD-RSH-CAM relaxation, with a search for lower states, in our DFT code, 5 runs (48 atoms): 63 to 341 s each on 8 vCPUs (AMD EPYC, Intel Xeon).", "DD-RSH-CAM band edges of the host in our DFT code (8 atoms): 8 s on 16 vCPUs (AMD EPYC).", "DD-RSH-CAM relaxation of the host's own cell in our DFT code (8 atoms): 11 s on 8 vCPUs (AMD EPYC).", "DD-RSH-CAM band edges of the host in our DFT code (8 atoms): 12 s on 8 vCPUs (AMD EPYC).", "HSE06 single point of a reference in our DFT code, 2 runs (2 atoms): 12 to 15 s each on 8 vCPUs (AMD EPYC).", "r²SCAN single point, with a search for lower states, in our DFT code, 2 runs (48 atoms): 29 to 31 s each on 8 vCPUs (AMD EPYC).", "r²SCAN single point of a reference in our DFT code, 2 runs (2 atoms): 4 to 11 s each on 8 vCPUs (AMD EPYC, Intel Xeon)."]}